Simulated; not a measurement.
{"title": "Infrared bands before and after a step. Later ligand exchange, on hydroxylated hexagonal La₂O₃(0001), with 10.0 OH per nm²: first HfCl₄ binds at O–H and loses Cl as HCl; and in this step the grafted group loses Cl as HCl to another O–H", "sort": "later ligand exchange", "process": "Steps of this sort occur in a precursor's half-cycle of atomic layer deposition. These molecules and this surface are one of many combinations that were calculated for comparison, and need not be a working process.", "equation": "O–H* + O–HfCl₃* → (O)₂HfCl₂* + HCl", "notation": "A star marks what is bound to the surface. The atoms before a grafted atom count the surface's hydrogens that its ligands have taken, and it may be bonded to more.", "surface": "hydroxylated hexagonal La₂O₃(0001), with 10.0 OH per nm², carrying the product of O–H* + HfCl₄ → O–HfCl₃* + HCl. Its Hf atom is bonded to one O and two OH of the face's own", "molecules": ["HfCl₄, hafnium tetrachloride", "HCl, hydrogen chloride"], "series": [{"series": "on several surfaces: first HfCl₄ binds at X–H and loses Cl as HCl; and in this step the grafted group loses Cl as HCl to another X–H", "what_changes": "the surface", "here": "hydroxylated hexagonal La₂O₃(0001), with 10.0 OH per nm²"}, {"series": "on hydroxylated hexagonal La₂O₃(0001), with 10.0 OH per nm²: first MCl₄ binds at O–H and loses Cl as HCl; and in this step the grafted group loses Cl as HCl to another O–H", "what_changes": "the central atom M", "here": "Hf"}, {"series": "on hydroxylated hexagonal La₂O₃(0001), with 10.0 OH per nm²: first HfL₄ binds at O–H and loses L as HL; and in this step the grafted group loses L as HL to another O–H", "what_changes": "the ligand L", "here": "Cl"}, {"series": "on hydroxylated hexagonal La₂O₃(0001), with 10.0 OH per nm²: HfCl₄ loses one Cl after another, the first as it arrives from the gas", "what_changes": "the number of ligands already lost", "here": 1}], "method": {"structures": "The slab was cut from the bulk crystal, with 2 layers of five planes, of which the lowest is held. Water was split on it, at places that were sought with the learned potential PET-MAD and ranked in r²SCAN+rVV10. Its top layer is an oxyhydroxide, with one OH in twelve buried. Its back is bare and relaxed. The cell has r²SCAN+rVV10's own lattice constants. The ending has many forms. This is the lowest that a search found in this cell, and an adsorbate may bring about a lower one. A learned potential (or in a few steps a rule) proposed the step's product, and r²SCAN+rVV10 in our DFT code relaxed it and the surface before the step. Lower forms may exist. The periodic cell is 11.79 by 11.79 Å at 120°, with about 10 Å of vacuum along z. For this record each method relaxed all but the 45 held atoms again, in that same cell, by our quasi-Newton optimiser on VASP's forces, to 0.015 eV/Å unless a doubt says otherwise.", "dft": "Plane-wave PAW DFT in VASP 6.6.1, with a cutoff of 520 eV, the Γ point alone, Gaussian smearing of 0.01 eV, a dipole correction, and no spin unless a note says so. A value is r²SCAN+rVV10's unless it names another method.", "vibrations": "Each method's force constants are from central differences of its forces, at ±0.03 Å, or ±0.015 Å for an H on C, N, O, F or another H. Only the atoms whose positions are listed move: the added and the reacting groups, some other groups whose bond to H the step stretches, shortens or turns, and some of the atoms that hold them. The others are held in place, and atoms that a translation of the slab relates share their constants.", "bands": "A band gathers nearby modes with one assignment, and gives their summed intensity and their mean wavenumber, weighted by the intensities of r²SCAN+rVV10's modes. Another method's modes, and those with every moving H replaced by D, are matched by overlap, and left out where that is poor. Modes under 300 cm⁻¹ aren't given, nor the slab's own, nor most that are dark because like groups move out of phase. A band's coupling is the kinetic energy that the held neighbours would have as free masses, as a share of its own. It's stated from 4%, where the band is less sure, and the band is left out from 8%, or from 30% for a ligand's own motion. Some that are given still lie among the slab's own phonons, and would mix with them.", "assignments": "Our code makes the assignments, by each bond's share of the potential energy and the bends' kinetic energies. Shares are rough for bends, and for bonds in a ring or a bridge, so a name with a share under half is unsure too. “On” lists a group's bonded neighbours, and a dash says nothing of a bond's order. Symmetric and antisymmetric compare a bridge's bonds to like atoms, and otherwise the like bonds of the atom that is named first. A skeletal bend changes the directions of the named atom's bonds to heavy atoms. Its share is scaled down above 1100 cm⁻¹, where such motion is mostly recoil. A group is called hydrogen-bonded if its H points towards a C, N, O or F within 2.2 Å, and weakly so within 2.6 Å. Those limits are 2.3 and 2.9 Å for a heavier chalcogen or halogen, and 1.8 and 2.05 Å for a hydride. A force constant is the Cartesian one between the bond's two atoms, along the bond, and not a valence one.", "intensities": "An intensity is the usual double-harmonic one, per mole of cells, for only the named directions of the field. The normal one is from the slope of the whole cell's dipole, so it includes the slab's screening, and is that for a field in the vacuum. That slope is found from the forces in fields of ±0.1 V/Å in PBEsol, and otherwise from the displacements. The in-plane one sums both directions, from PBEsol's Born charges by perturbation theory, with no dipole correction. These are rough on so few k-points, and what their sum misses zero by is taken off the slab's own heavy atoms.", "anharmonicity": "“With anharmonicity” is an estimate for stretches of H, which takes each bond as a Morse oscillator whose exponent is from DFT's forces at ±0.06 Å, with one exponent for all of a carbon's H. It's rough for hydrogen-bonded groups."}, "known_errors": ["Against 27 measured bands of groups on oxides and nitrides, mostly as powders or films, r²SCAN+rVV10's wavenumbers (with anharmonicity for stretches of H, and otherwise harmonic) are a median 1.5% off, or 27 cm⁻¹, with 11 too high. 25 are within 6%, and the worst is 9% off. Of 24 differences of 20 cm⁻¹ or more between like bands, 19 have the right sign, and their median error is 60%. 2 more measured bands couldn't be matched with a calculated one. 1 hadn't finished, and couldn't turn the verdict. That missed our marks, which were a median of 2.5%, nine in ten within 6%, four signs in five, and differences to 50%.", "Intensities weren't checked on surfaces. In 21 measured bands of 8 small gases, r²SCAN+rVV10's are a median 18% off, and lie between 0.7 and 1.6 times the measured ones, which are themselves unsure by 10 to 20%.", "On 10 structures, letting one more shell of atoms move moved the bands above 1200 cm⁻¹ by a median of under 0.1% (at most 0.9%), and moved or split the lower ones by a median 0.7% (at most 7.4%). The former's intensities of over 10 km/mol changed by a median of under 1% (at most 87%).", "The former's intensities of over 10 km/mol changed by a median 3% (at most 25%).", "Wavenumbers are unscaled, and are for this one structure at rest, with its periodic images moving in phase. Overtones, Fermi resonances, line widths, temperature, other conformers and sites, and coupling to groups that are held are all left out."], "before_the_step": {"moving_atoms": "HfLa₅H₆O₇Cl₃", "modes_given": "21 of 66", "bands": [{"assignment": "O–H stretch of OH on three La", "at": "O101", "modes": 1, "harmonic_per_cm": {"r²SCAN+rVV10": 3802, "rev-vdW-DF2": 3677, "PBEsol": 3711}, "with_anharmonicity_per_cm": 3615, "harmonic_with_D_per_cm": 2768, "bond_Å": {"r²SCAN+rVV10": 0.962, "rev-vdW-DF2": 0.972, "PBEsol": 0.972}, "force_constant_eV_per_Å2": 50.2}, {"assignment": "O–H stretch of OH on three La", "at": "O88", "modes": 1, "harmonic_per_cm": {"r²SCAN+rVV10": 3763, "rev-vdW-DF2": 3638, "PBEsol": 3665}, "with_anharmonicity_per_cm": 3572, "harmonic_with_D_per_cm": 2740, "bond_Å": {"r²SCAN+rVV10": 0.964, "rev-vdW-DF2": 0.975, "PBEsol": 0.974}, "force_constant_eV_per_Å2": 49.1}, {"assignment": "O–H stretch of weakly hydrogen-bonded OH on three La", "at": "O99", "modes": 1, "harmonic_per_cm": {"r²SCAN+rVV10": 3757, "rev-vdW-DF2": 3617, "PBEsol": 3587}, "with_anharmonicity_per_cm": 3564, "harmonic_with_D_per_cm": 2734, "bond_Å": {"r²SCAN+rVV10": 0.964, "rev-vdW-DF2": 0.975, "PBEsol": 0.978}, "force_constant_eV_per_Å2": 48.5, "hydrogen_bond": "2.48 Å from H to Cl"}, {"assignment": "O–H stretch of weakly hydrogen-bonded OH on Hf and two La", "at": "O92", "modes": 1, "harmonic_per_cm": {"r²SCAN+rVV10": 3696, "rev-vdW-DF2": 3561, "PBEsol": 3541}, "with_anharmonicity_per_cm": 3507, "harmonic_with_D_per_cm": 2689, "bond_Å": {"r²SCAN+rVV10": 0.969, "rev-vdW-DF2": 0.98, "PBEsol": 0.982}, "force_constant_eV_per_Å2": 46.4, "hydrogen_bond": "2.63 Å from H to Cl"}, {"assignment": "O–H stretch of weakly hydrogen-bonded OH on three La", "at": "O86", "modes": 1, "harmonic_per_cm": {"r²SCAN+rVV10": 3677, "rev-vdW-DF2": 3537, "PBEsol": 3484}, "with_anharmonicity_per_cm": 3480, "harmonic_with_D_per_cm": 2677, "bond_Å": {"r²SCAN+rVV10": 0.969, "rev-vdW-DF2": 0.98, "PBEsol": 0.984}, "force_constant_eV_per_Å2": 46.7, "hydrogen_bond": "2.49 Å from H to Cl"}, {"assignment": "O–H stretch of hydrogen-bonded OH on Hf and two La", "at": "O100", "modes": 1, "harmonic_per_cm": {"r²SCAN+rVV10": 3609, "rev-vdW-DF2": 3433, "PBEsol": 3056}, "with_anharmonicity_per_cm": 3404, "harmonic_with_D_per_cm": 2627, "normal_intensity_km_per_mol": {"r²SCAN+rVV10": 0.0, "rev-vdW-DF2": 0.4, "PBEsol": 3.4}, "bond_Å": {"r²SCAN+rVV10": 0.972, "rev-vdW-DF2": 0.986, "PBEsol": 1.007}, "force_constant_eV_per_Å2": 44.5, "hydrogen_bond": "2.09 Å from H to O"}, {"assignment": "bend of OH on Hf and two La", "at": "O92", "modes": 1, "harmonic_per_cm": {"r²SCAN+rVV10": 851, "rev-vdW-DF2": 828, "PBEsol": 820}, "harmonic_with_D_per_cm": 619}, {"assignment": "bend of OH on Hf and two La", "at": "O100", "modes": 1, "harmonic_per_cm": {"r²SCAN+rVV10": 791, "rev-vdW-DF2": 782}, "harmonic_with_D_per_cm": 578}, {"assignment": "bend of OH on Hf and two La", "at": "O100", "modes": 1, "harmonic_per_cm": {"r²SCAN+rVV10": 742, "rev-vdW-DF2": 752}, "harmonic_with_D_per_cm": 545}, {"assignment": "bend of OH on three La", "at": "O86", "modes": 1, "harmonic_per_cm": {"r²SCAN+rVV10": 686, "rev-vdW-DF2": 697, "PBEsol": 733}, "harmonic_with_D_per_cm": 510, "normal_intensity_km_per_mol": {"r²SCAN+rVV10": 0.9, "rev-vdW-DF2": 0.3, "PBEsol": 0.2}}, {"assignment": "Hf–O stretch of O on Hf and three La", "at": "O89", "share_percent": 58, "mixed_with": "La–O stretch of O on Hf and three La (23%)", "modes": 1, "harmonic_per_cm": {"r²SCAN+rVV10": 650, "rev-vdW-DF2": 634, "PBEsol": 637}, "harmonic_with_D_per_cm": 666, "bond_Å": {"r²SCAN+rVV10": 1.952, "rev-vdW-DF2": 1.964, "PBEsol": 1.958}, "force_constant_eV_per_Å2": 15.9}, {"assignment": "bend of OH on three La", "at": "O86 O88 O99", "share_percent": 73, "mixed_with": "bend of OH on Hf and two La (19%)", "modes": 2, "harmonic_per_cm": {"r²SCAN+rVV10": 619, "rev-vdW-DF2": 620, "PBEsol": 655}, "range_per_cm": [615, 630], "harmonic_with_D_per_cm": 456, "normal_intensity_km_per_mol": {"r²SCAN+rVV10": 0.2, "rev-vdW-DF2": 21, "PBEsol": 6.1}}, {"assignment": "bend of OH on three La", "at": "O86 O88 O99 O101", "share_percent": 72, "mixed_with": "bend of OH on Hf and two La (14%)", "modes": 6, "harmonic_per_cm": {"r²SCAN+rVV10": 496, "rev-vdW-DF2": 501, "PBEsol": 517}, "range_per_cm": [435, 529], "by_field_per_cm": {"normal": 517, "in_plane": 496}, "harmonic_with_D_per_cm": 364}, {"assignment": "Hf–O stretch of OH on Hf and two La", "at": "O100", "share_percent": 29, "mixed_with": "skeletal bend at La on eight O (29%); bend of OH on three La (19%)", "modes": 1, "harmonic_per_cm": {"r²SCAN+rVV10": 471, "rev-vdW-DF2": 460}, "bond_Å": {"r²SCAN+rVV10": 2.106, "rev-vdW-DF2": 2.114, "PBEsol": 2.057}, "force_constant_eV_per_Å2": 6.9}, {"assignment": "bend of OH on three La", "at": "O101", "share_percent": 27, "mixed_with": "antisymmetric La–O stretch of O on Hf and three La (19%); skeletal bend at La on eight O (16%)", "coupling_percent": 7, "modes": 1, "harmonic_per_cm": {"r²SCAN+rVV10": 423, "rev-vdW-DF2": 412, "PBEsol": 409}, "normal_intensity_km_per_mol": {"r²SCAN+rVV10": 0.1, "rev-vdW-DF2": 0.4, "PBEsol": 0.9}}], "strongest_left_out_for_their_coupling": ["antisymmetric La–O stretch of OH on three La", "antisymmetric La–O stretch of O on Hf and three La", "symmetric La–O stretch of OH on three La", "La–O stretch of OH on three La"], "agreement": "rev-vdW-DF2's wavenumbers lie a mean 2.0% below r²SCAN+rVV10's, and it agrees on the order of 35 of 35 pairs of bands 20 to 200 cm⁻¹ apart. PBEsol's wavenumbers lie a mean 2.2% below r²SCAN+rVV10's, and it agrees on the order of 21 of 22 pairs of bands 20 to 200 cm⁻¹ apart."}, "after_the_step": {"moving_atoms": "HfLa₅H₅O₇Cl₂", "modes_given": "22 of 60", "bands": [{"assignment": "O–H stretch of OH on three La", "at": "O101", "modes": 1, "harmonic_per_cm": {"r²SCAN+rVV10": 3805, "rev-vdW-DF2": 3682, "PBEsol": 3714}, "with_anharmonicity_per_cm": 3619, "harmonic_with_D_per_cm": 2770, "in_plane_intensity_km_per_mol": {"PBEsol": 0.5}, "bond_Å": {"r²SCAN+rVV10": 0.962, "rev-vdW-DF2": 0.972, "PBEsol": 0.972}, "force_constant_eV_per_Å2": 50.1}, {"assignment": "O–H stretch of OH on Hf and La", "at": "O92", "modes": 1, "harmonic_per_cm": {"r²SCAN+rVV10": 3804, "rev-vdW-DF2": 3677, "PBEsol": 3675}, "with_anharmonicity_per_cm": 3618, "harmonic_with_D_per_cm": 2769, "bond_Å": {"r²SCAN+rVV10": 0.962, "rev-vdW-DF2": 0.973, "PBEsol": 0.974}, "force_constant_eV_per_Å2": 49.8}, {"assignment": "O–H stretch of weakly hydrogen-bonded OH on three La", "at": "O99", "modes": 1, "harmonic_per_cm": {"r²SCAN+rVV10": 3780, "rev-vdW-DF2": 3636, "PBEsol": 3656}, "with_anharmonicity_per_cm": 3590, "harmonic_with_D_per_cm": 2751, "bond_Å": {"r²SCAN+rVV10": 0.963, "rev-vdW-DF2": 0.974, "PBEsol": 0.974}, "force_constant_eV_per_Å2": 48.9, "hydrogen_bond": "2.28 Å from H to O"}, {"assignment": "O–H stretch of weakly hydrogen-bonded OH on Hf and two La", "at": "O100", "modes": 1, "harmonic_per_cm": {"r²SCAN+rVV10": 3701, "rev-vdW-DF2": 3546, "PBEsol": 3319}, "with_anharmonicity_per_cm": 3507, "harmonic_with_D_per_cm": 2694, "normal_intensity_km_per_mol": {"r²SCAN+rVV10": 1.1, "rev-vdW-DF2": 0.5, "PBEsol": 1.1}, "bond_Å": {"r²SCAN+rVV10": 0.968, "rev-vdW-DF2": 0.98, "PBEsol": 0.992}, "force_constant_eV_per_Å2": 46.9, "hydrogen_bond": "2.29 Å from H to O"}, {"assignment": "O–H stretch of hydrogen-bonded OH on three La", "at": "O86", "modes": 1, "harmonic_per_cm": {"r²SCAN+rVV10": 3532, "rev-vdW-DF2": 3352, "PBEsol": 3229}, "harmonic_with_D_per_cm": 2572, "bond_Å": {"r²SCAN+rVV10": 0.976, "rev-vdW-DF2": 0.99, "PBEsol": 0.997}, "force_constant_eV_per_Å2": 43.2, "hydrogen_bond": "1.95 Å from H to O"}, {"assignment": "bend of OH on three La", "at": "O86", "modes": 1, "harmonic_per_cm": {"r²SCAN+rVV10": 849, "rev-vdW-DF2": 870, "PBEsol": 942}, "harmonic_with_D_per_cm": 619, "normal_intensity_km_per_mol": {"r²SCAN+rVV10": 0.7, "rev-vdW-DF2": 0.8, "PBEsol": 1.2}}, {"assignment": "bend of OH on three La", "at": "O86", "share_percent": 60, "mixed_with": "bend of OH on Hf and La (29%)", "modes": 1, "harmonic_per_cm": {"r²SCAN+rVV10": 736, "rev-vdW-DF2": 755, "PBEsol": 824}, "harmonic_with_D_per_cm": 547}, {"assignment": "bend of OH on Hf and two La", "at": "O100", "share_percent": 80, "modes": 1, "harmonic_per_cm": {"r²SCAN+rVV10": 706, "rev-vdW-DF2": 699}, "harmonic_with_D_per_cm": 523}, {"assignment": "symmetric Hf–O stretch of O on Hf and three La", "at": "O88 O89", "share_percent": 46, "mixed_with": "La–O stretch of O on Hf and three La (37%)", "modes": 1, "harmonic_per_cm": {"r²SCAN+rVV10": 671, "rev-vdW-DF2": 655, "PBEsol": 651}, "harmonic_with_D_per_cm": 677, "bond_Å": {"r²SCAN+rVV10": 2.001, "rev-vdW-DF2": 2.013, "PBEsol": 2.008}, "force_constant_eV_per_Å2": 11.3}, {"assignment": "bend of OH on Hf and La", "at": "O92", "share_percent": 64, "mixed_with": "bend of OH on three La (30%)", "modes": 1, "harmonic_per_cm": {"r²SCAN+rVV10": 646, "rev-vdW-DF2": 639, "PBEsol": 684}, "harmonic_with_D_per_cm": 482}, {"assignment": "bend of OH on Hf and two La", "at": "O100", "modes": 1, "harmonic_per_cm": {"r²SCAN+rVV10": 601, "rev-vdW-DF2": 623}, "harmonic_with_D_per_cm": 446}, {"assignment": "antisymmetric Hf–O stretch of O on Hf and three La", "at": "O88 O89", "share_percent": 41, "mixed_with": "antisymmetric La–O stretch of O on Hf and three La (23%)", "coupling_percent": 5, "modes": 1, "harmonic_per_cm": {"r²SCAN+rVV10": 530, "rev-vdW-DF2": 515, "PBEsol": 515}, "harmonic_with_D_per_cm": 529, "normal_intensity_km_per_mol": {"r²SCAN+rVV10": 0.3, "rev-vdW-DF2": 0.0, "PBEsol": 0.6}, "bond_Å": {"r²SCAN+rVV10": 2.022, "rev-vdW-DF2": 2.035, "PBEsol": 2.031}, "force_constant_eV_per_Å2": 9.9}, {"assignment": "bend of OH on three La", "at": "O99 O101", "share_percent": 69, "coupling_percent": 4, "modes": 3, "harmonic_per_cm": {"r²SCAN+rVV10": 509, "rev-vdW-DF2": 513, "PBEsol": 517}, "range_per_cm": [489, 541], "harmonic_with_D_per_cm": 377, "normal_intensity_km_per_mol": {"r²SCAN+rVV10": 0.7, "rev-vdW-DF2": 1.0, "PBEsol": 0.6}}, {"assignment": "antisymmetric La–O stretch of O on Hf and three La", "at": "O89", "share_percent": 50, "modes": 1, "harmonic_per_cm": {"r²SCAN+rVV10": 471, "rev-vdW-DF2": 462, "PBEsol": 480}, "bond_Å": {"r²SCAN+rVV10": 2.439, "rev-vdW-DF2": 2.438, "PBEsol": 2.438}, "force_constant_eV_per_Å2": 2.2}, {"assignment": "Hf–O stretch of OH on Hf and La", "at": "O92", "share_percent": 42, "modes": 1, "harmonic_per_cm": {"r²SCAN+rVV10": 445, "rev-vdW-DF2": 432, "PBEsol": 419}, "bond_Å": {"r²SCAN+rVV10": 2.079, "rev-vdW-DF2": 2.091, "PBEsol": 2.114}, "force_constant_eV_per_Å2": 9.2}, {"assignment": "bend of OH on three La", "at": "O101", "coupling_percent": 5, "modes": 1, "harmonic_per_cm": {"r²SCAN+rVV10": 435, "rev-vdW-DF2": 444, "PBEsol": 452}, "harmonic_with_D_per_cm": 333}, {"assignment": "La–O stretch of O on Hf and three La", "at": "O88 O89", "share_percent": 24, "coupling_percent": 7, "modes": 1, "harmonic_per_cm": {"r²SCAN+rVV10": 420, "rev-vdW-DF2": 414, "PBEsol": 431}, "harmonic_with_D_per_cm": 413, "bond_Å": {"r²SCAN+rVV10": 2.539, "rev-vdW-DF2": 2.545, "PBEsol": 2.541}, "force_constant_eV_per_Å2": 1.0}, {"assignment": "Hf–Cl stretch of Cl on Hf", "at": "Cl109", "share_percent": 71, "coupling_percent": 5, "modes": 1, "harmonic_per_cm": {"r²SCAN+rVV10": 327, "rev-vdW-DF2": 320, "PBEsol": 318}, "harmonic_with_D_per_cm": 318, "bond_Å": {"r²SCAN+rVV10": 2.423, "rev-vdW-DF2": 2.427, "PBEsol": 2.418}, "force_constant_eV_per_Å2": 8.6}, {"assignment": "symmetric La–O stretch of OH on Hf and two La", "at": "O100", "share_percent": 33, "coupling_percent": 5, "modes": 1, "harmonic_per_cm": {"r²SCAN+rVV10": 308, "rev-vdW-DF2": 307, "PBEsol": 309}, "harmonic_with_D_per_cm": 295, "bond_Å": {"r²SCAN+rVV10": 2.489, "rev-vdW-DF2": 2.476, "PBEsol": 2.447}, "force_constant_eV_per_Å2": 3.2}, {"assignment": "La–O stretch of O on Hf and three La", "at": "O88", "share_percent": 44, "mixed_with": "La–O stretch of OH on three La (15%)", "coupling_percent": 7, "modes": 1, "harmonic_per_cm": {"r²SCAN+rVV10": 300, "rev-vdW-DF2": 292, "PBEsol": 297}, "harmonic_with_D_per_cm": 293, "normal_intensity_km_per_mol": {"r²SCAN+rVV10": 0.8, "rev-vdW-DF2": 0.7, "PBEsol": 0.4}, "bond_Å": {"r²SCAN+rVV10": 2.573, "rev-vdW-DF2": 2.597, "PBEsol": 2.607}, "force_constant_eV_per_Å2": 0.8}], "strongest_left_out_for_their_coupling": ["antisymmetric La–O stretch of O on Hf and three La", "La–O stretch of OH on three La", "antisymmetric La–O stretch of OH on three La"], "agreement": "rev-vdW-DF2's wavenumbers lie a mean 1.3% below r²SCAN+rVV10's, and it agrees on the order of 60 of 60 pairs of bands 20 to 200 cm⁻¹ apart. PBEsol's wavenumbers lie a mean 0.2% below r²SCAN+rVV10's, and it agrees on the order of 41 of 44 pairs of bands 20 to 200 cm⁻¹ apart."}, "difference_spectrum": {"about": "r²SCAN+rVV10's harmonic spectrum of the moving groups alone, after the step less before, for a field along the normal, with Gaussian lines 20 cm⁻¹ wide at half height. These are its largest peaks above 950 cm⁻¹ that come from the bands given, each as the km/mol of one line of the same height. A band that only shifts makes a loss beside a gain, though one of the two can be too low or too weak to be listed. Gases aren't included. Nor are any groups that were held, whose intensities can change by as much or more, as an adsorbate screens or turns them.", "peaks": [{"per_cm": 3806, "mostly": "O–H stretch of OH on three La"}, {"per_cm": 3782, "mostly": "O–H stretch of weakly hydrogen-bonded OH on three La"}, {"per_cm": 3759, "mostly": "O–H stretch of weakly hydrogen-bonded OH on three La"}, {"per_cm": 3678, "mostly": "O–H stretch of weakly hydrogen-bonded OH on three La"}, {"per_cm": 3532, "mostly": "O–H stretch of hydrogen-bonded OH on three La"}], "held_groups": "By PBEsol's forces in fields of ±0.1 V/Å, and with each bond as a local mode, the held bonds' stretches' summed normal intensity goes from 71 to 87 km/mol for 5 O–H."}, "run_times": ["r²SCAN+rVV10 relaxation in VASP, after a rough warm-up in PBEsol, 2 runs (109 to 111 atoms): 3,454 to 4,513 s each on 32 vCPUs (AMD EPYC).", "r²SCAN+rVV10 force constants and dipole derivatives by finite differences in VASP, after a rough warm-up in PBEsol, 19 runs (109 to 111 atoms): 4,056 to 22,164 s each on 32 vCPUs (AMD EPYC, Intel Xeon).", "rev-vdW-DF2 relaxation in VASP, after a rough warm-up in PBEsol, 2 runs (109 to 111 atoms): 4,682 to 5,445 s each on 16 vCPUs (AMD EPYC).", "rev-vdW-DF2 force constants and dipole derivatives by finite differences in VASP, after a rough warm-up in PBEsol, 17 runs (109 to 111 atoms): 2,882 to 24,065 s each on 16 vCPUs (AMD EPYC, Intel Xeon).", "PBEsol relaxation in VASP, after a rough warm-up in PBEsol, 2 runs (109 to 111 atoms): 4,711 to 5,048 s each on 16 vCPUs (AMD EPYC).", "PBEsol force constants and dipole derivatives by finite differences in VASP, after a rough warm-up in PBEsol, 17 runs (109 to 111 atoms): 1,474 to 21,714 s each on 16 vCPUs (AMD EPYC, Intel Xeon).", "PBEsol Born charges by perturbation theory in VASP, after a rough warm-up in PBEsol, 2 runs (109 to 111 atoms): 7,563 to 31,650 s each on 16 vCPUs (AMD EPYC).", "PBEsol forces in two fields along the normal in VASP, after a rough warm-up in PBEsol, 2 runs (109 to 111 atoms): 1,214 to 1,261 s each on 16 vCPUs (AMD EPYC, Intel Xeon)."]}